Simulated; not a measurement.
{"formula": "Sc3TiNb3N8", "space_group": "R-3m", "property": "electric field gradients and quadrupole couplings", "method": {"name": "r²SCAN", "program": "dft", "known_error": "In our tests on 74 crystals, 83 quadrupole couplings of various elements lay typically 10% from the measured ones, and within 25% four times in five, though small ones can be far off."}, "notes": ["The gradients are for atoms at rest. Vzz is the tensor's principal value of largest size. A coupling is the size of eQVzz/h, for the isotope's tabulated quadrupole moment Q (Stone, IAEA, INDC(NDS)-0833, 2021). A site's number counts its element's sites in the structure's order."], "caution": "Some of these results are doubtful; see the notes after them.", "structure": {"cell": {"a": 6.144, "c": 15.475}, "sites": [["Sc", "9d", 0.5, 0, 0.5], ["Ti", "3a", 0, 0, 0], ["Nb", "9e", 0.5, 0, 0], ["N", "6c", 0, 0, 0.2499], ["N", "18h", 0.1604, 0.8396, 0.0761]], "relaxed_in": "r²SCAN", "starting_structure": "a calculated one from the Alexandria database"}, "values": {"sites": {"Sc": {"Vzz_1e21_V_per_m2": 1.09, "asymmetry": 0.55, "isotope": "45Sc", "quadrupole_coupling_size_MHz": 5.77, "highest_NQR_line_MHz": 1.2}, "Ti": {"Vzz_1e21_V_per_m2": -1.33, "asymmetry": 0.0, "isotope": "49Ti", "quadrupole_coupling_size_MHz": 7.92, "highest_NQR_line_MHz": 1.7}, "Nb": {"Vzz_1e21_V_per_m2": 1.88, "asymmetry": 0.46, "Vzz_axis": "at 64° to its shortest bond (to N)", "isotope": "93Nb", "quadrupole_coupling_size_MHz": 14.6, "highest_NQR_line_MHz": 2.39}, "N1": {"Vzz_1e21_V_per_m2": -0.3, "asymmetry": 0.0, "isotope": "14N", "quadrupole_coupling_size_MHz": 0.146, "highest_NQR_line_MHz": 0.109}, "N2": {"Vzz_1e21_V_per_m2": 0.23, "asymmetry": 0.72, "isotope": "14N", "quadrupole_coupling_size_MHz": 0.115, "highest_NQR_line_MHz": 0.107}}}, "ground_state": {"method": "r²SCAN", "program": "dft", "energy_above_hull_meV_per_atom": 80, "magnetic_order": "none"}, "notes_on_the_results": {"notes": ["By Löwdin's projections, Nb's d orbitals hold 3.66 electrons, and dxy + dx²−y² − (dxz + dyz)/2 − dz² is −0.04, with z along the axis of Vzz. These counts move charge from anions to cations, so they compare only between sites with like neighbours, and to about 0.03 electron. A positive imbalance makes Vzz more positive, but uneven p orbitals, which aren't counted, often outweigh it.", "At Sc, Ti, N1 and N2, a coarser mesh of k-points may change the gradient by up to a quarter, or by 0.04 × 10²¹ V/m² where it is small."]}, "run_times": {"this_property": ["r²SCAN single point with electric field gradients (15 atoms, 11×11×11 k-mesh): 12 s on 16 vCPUs (AMD EPYC).", "r²SCAN single point with electric field gradients (15 atoms, 8×8×8 k-mesh): 16 s on 4 vCPUs (AMD EPYC).", "r²SCAN single point (15 atoms, 8×8×8 k-mesh): 25 s on 4 vCPUs (AMD EPYC).", "Together these used 5.9 vCPU-minutes."]}}